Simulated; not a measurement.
{"formula": "SnGe7Te8", "space_group": "R3m", "property": "electronic permittivity and Born charges", "method": {"name": "HSE06 perturbation theory, with the ions held, on the structure from r²SCAN+rVV10", "program": "dft", "known_error": "In our tests of HSE06 on 19 crystals without moments, the electronic permittivity was typically 2% from the measured one, and at worst 35% too low."}, "notes": ["The structure's stability wasn't tested in HSE06.", "The remaining notes are on the crystal's structure and ground state.", "The ground state's two gaps alone don't show whether spin–orbit coupling has inverted the bands."], "caution": "Some of these results are doubtful; see the notes after them.", "structure": {"cell": {"a": 8.415, "c": 21.837}, "sites": [["Sn", "3a", 0, 0, 0], ["Ge", "3a", 0, 0, 0.4979], ["Ge", "9b", 0.1672, 0.8328, 0.3267], ["Ge", "9b", 0.1662, 0.8338, 0.8279], ["Te", "3a", 0, 0, 0.2611], ["Te", "3a", 0, 0, 0.7614], ["Te", "9b", 0.1619, 0.8381, 0.5923], ["Te", "9b", 0.1685, 0.8315, 0.0964]], "relaxed_in": "r²SCAN+rVV10", "starting_structure": "an ordered model of a disordered alloy, made by putting other elements into a structure from the Materials Project or the Crystallography Open Database and relaxing it with the learned potential PET-OMat"}, "values": {"electronic_permittivity": null, "refractive_index": null, "principal_refractive_indices": null, "birefringence": null, "reflectance_below_the_gap": null, "electronic_polarisability_Å3_per_formula_unit": null, "electronic_permittivity_tensor": null, "born_charges_e": null}, "ground_state": {"method": "r²SCAN+rVV10", "program": "dft", "energy_above_hull_meV_per_atom": 30, "magnetic_order": "none"}, "notes_on_the_results": {"notes": ["The numbers that follow are only as calculated, and are too unsure to count as results. The response to a field didn't converge with the k-points of our usual mesh, and no finer one was run.", "Electronic permittivity ε∞, with the ions held: 26.04 in the plane of a and b and 21.04 along c, with a mean of 24.37. Well below the gap and above the vibrations, the mean gives a refractive index of 4.937, and the birefringence is 0.517, with the lower index for a field along c.", "Born charges in e, as means over directions, with their range over an element's sites: Sn +5.57, Ge +4.29 to +5.68, Te −4.78 to −4.38.", "Where the gap without exact exchange is narrow or closed, as it is here, HSE06's electronic permittivity can be far off.", "Spin–orbit coupling may invert the bands, and these values, which leave it out, could then be far off.", "The remaining notes are on the crystal's structure and ground state.", "In r²SCAN+rVV10, a gap as narrow as this crystal's is often half the real one, or less."]}, "run_times": {"this_property": ["HSE06 single point (16 atoms, 25 k-points): 41 s on 16 vCPUs (AMD EPYC).", "HSE06 DFPT permittivity and Born charges with their ground state (16 atoms, 25 k-points): 15 min on 32 vCPUs (AMD EPYC).", "Together these used 8.0 vCPU-hours."]}}